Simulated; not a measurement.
{"series": "Guests put into the same voids of amorphous TaB₂, in which only the guest changes", "guest": "Sn", "host": "amorphous TaB₂", "what": "One extra Sn atom, put in turn into each cell's roomiest void and the roomiest that lies 4.5 Å or more from that, and the lowest way that was found out of the place in which it comes to rest. That can be the site of a host atom, which it has pushed away. These are single hops, often uphill or with neighbours moving too, and not a path across the film.", "method": "Plane-wave PAW DFT in our DFT code, in neutral cells at the host's own lattice, with a Gaussian smearing of 0.1 eV and no vibrational terms. r²SCAN relaxed the atoms to about 0.025 eV/Å, and ran climbing-image elastic bands to 0.06, at the one k-point (¼, ¼, ¼) and without the program's default test that a top has only one unstable direction. Its energies are single points with a search for lower electronic states, on a shifted 2×2×2 mesh, with a smooth cutoff centred on 510 eV, and are extrapolated to no smearing. PBEsol and RPBE have the same structures, scaled to the host's volume in that functional, with no relaxation or search of their own, so a very low barrier can come out negative. They start from r²SCAN's state, or for a foreign guest from V to Ni afresh, with a moment on it.", "search": "The learned potential PET-MAD-S 1.6 let the guest fall, up to six times, to any lower state that it found within 2 Å or behind a barrier under 0.3 eV. It then pulled it in up to 16 directions until it rested in a well 2 Å or more away, and relaxed up to six of those paths. r²SCAN ran up to four of the lowest. From r²SCAN's start, another learned potential then made bands to up to 32 points around the guest, and r²SCAN ran up to three of the lowest. Where r²SCAN met a lower start, both searches proposed again from there, for up to six rounds in all. r²SCAN's lowest band from the last start that moves the guest 1.8 Å or more is given, with any that ends in a well preferred. In 3 of the voids a like guest's result pointed to a much lower path or site, so its path, or its whole structure with this guest in its place, was tried too, with more rounds from any lower start. ", "definitions": "The solution energy is the cell's with the guest, less the host's and that of an atom of the guest's element. Where the host relaxed to a lower state once the guest was taken out, that state is the reference (host_settled_by_eV). The barrier is the path's top over its start, and the top over the element is the sum of those two. Any settling of the glass along the path counts in its top and end. An element's reference is its crystal, relaxed in each functional: white (β) Sn. A rate is (kT/h) exp(−barrier/kT), with that prefactor assumed, for a guest that is already at the start. It ignores the hop back, and so is no rate of diffusion. Neighbours lie within 0.45 Å of the sum of the two covalent radii. Charges and volumes are Bader's, and are null where the program warned of unstable basins at or beside the guest, and for Be, whose charges proved erratic. Moments are Hirshfeld's, and in a host that is otherwise no magnet a small one on the cell alone may be an artefact. atoms_near lists those within 3.6 Å of the guest, by their x, y and z from it in Å. band is at the one k-point, and gives each image's distance of the guest from its start in Å, and its energy in eV. Of the other bands, an unfinished one was usually stopped as too high, so its top is no saddle, and one to no well ends under 0.05 eV below its top. band's_warnings are the program's own codes. estimated_change_at_a_relaxed_volume_eV comes from the pressures and the bulk modulus, and isn't included in any value.", "lab_check": "This missed its check. It rests on three loose measurements of Cu's activation energy, with a mark of 25% on average. The last probably includes the energy of solution, and our mean top over the element is 58% under it. We found no value that we could use for amorphous Ta–N, Ta–Si–N, Ti–Si–N, W–N or a carbide. In 32 scored cases in metallic glasses the same barrier was on average 53% off, and too low in all. So these single hops' barriers and rates shouldn't be taken for those of long-range diffusion. No solution energy was checked.", "known_errors": "Sites differ, so in nitrides and carbides a case's mean solution energy has a standard error of about 0.24 eV (34% of its typical size), and its mean barrier one of 0.23 eV (18%). In other hosts those are 0.16 eV (26%) and 0.18 eV (16%). A missed path leaves a barrier too high, and a missed site leaves a solution energy too high and usually its barrier too low. A settling of the glass that no run exposed counts as binding, and leaves a solution energy too low. The later rounds of the search lowered the first round's top by over 0.1 eV in 161 of 791 voids. In 5% of hops the motion across the top is chiefly the host's, so the barrier of the guest's own step may differ. In 15 cases, a search twice as hard from another seed moved 90 solution energies by a mean of 0.24 eV (31% of their mean size): 22 down and 14 up by over 0.1 eV, and at worst by 2.0. It moved 88 barriers by a mean of 0.29 eV (22% of their mean size): 22 down and 24 up by over 0.1 eV, and at worst by 2.5. It moved those 15 cases' mean barriers by a mean of 0.16 eV (12% of their mean size). Going from the one k-point to the mesh moved 1309 barriers of voids and vacancies by a mean of 0.05 eV (5% of their mean size), and a 3×3×3 mesh then moved 16 voids' barriers by a mean of 0.02 eV (1% of their mean size). VASP's r²SCAN, on the same structures, differed from 23 barriers by a mean of 0.005 eV (0.5% of their mean size). The test of a top's order left 13 voids' barriers unchanged, 12 of them in metallic glasses. Three more, in trial cells of nitrides, gave no comparison, as the repeat found a lower start. No larger cell was tried.", "the_host": {"cells": "3 periodic cells with no surface, chosen from four or five for a low energy and no strong Bragg peak, though so small a cell can be partly ordered or demixed. Learned potentials quenched them from the melt (NEP89, under 1 GPa, at about 40 K/ps). The learned PET-MAD-S 1.6 annealed each briefly and kept whichever of 520 or more local disturbances, swaps of unlike atoms among them, lowered it, and r²SCAN relaxed it to about zero stress. Such a glass can still settle further, and a deposited film can be more porous, less pure or crystalline.", "atoms_in_a_cell": {"B": 80, "Ta": 40}, "in_r²SCAN_without_spin": {"density_g_cm3": 11.28, "one_cell's_rough_bulk_modulus_GPa": 250, "states_at_the_Fermi_level_per_eV_and_atom": 0.24, "mean_Bader_charges_e": {"B": -0.72, "Ta": 1.44}}}, "over_the_voids": {"solution_energy_eV": {"count": 6, "mean": {"r²SCAN": 3.38, "PBEsol": 2.97, "RPBE": 3.21}, "r²SCAN's_standard_error": 0.37, "methods'_agreement_beyond_0.05_eV": {"on_each_member's_sign": {"agree": 6, "disagree": 0}, "on_each_pair's_order": {"agree": 14, "disagree": 0, "too_close_to_tell": 1}}}, "barrier_eV": {"count": 6, "mean": {"PBEsol": 2.88, "RPBE": 2.58}, "r²SCAN's_standard_error": 0.27, "methods'_agreement_beyond_0.05_eV": {"on_each_member's_sign": {"agree": 6, "disagree": 0}, "on_each_pair's_order": {"agree": 15, "disagree": 0}}}, "top_over_the_element_eV": {"count": 6, "mean": {"r²SCAN": 6.09, "PBEsol": 5.85, "RPBE": 5.79}, "r²SCAN's_standard_error": 0.29, "methods'_agreement_beyond_0.05_eV": {"on_each_member's_sign": {"agree": 6, "disagree": 0}, "on_each_pair's_order": {"agree": 14, "disagree": 1}}}}, "voids": [{"cell": 1, "barrier_eV": {"PBEsol": 3.03, "RPBE": 2.62}, "end_over_start_eV": {"PBEsol": 0.01, "RPBE": -0.04}, "log10_of_the_hop's_rate_per_s": {"100 °C": {"r²SCAN": -23.6, "PBEsol": -28.0, "RPBE": -22.6, "spread": 5.4}, "400 °C": {"r²SCAN": -7.1, "PBEsol": -9.5, "RPBE": -6.5, "spread": 3.0}}, "in_r²SCAN": {"start's_distance_from_the_void_Å": 1.4, "at_the_start": {"neighbours": {"B": {"count": 3, "shortest_Å": 2.19, "mean_Å": 2.37}, "Ta": {"count": 6, "shortest_Å": 2.62, "mean_Å": 2.92}}, "charge_e": 0.32, "volume_Å³": 16.4, "moment_μB": 0.0, "atoms_near": "B -1.40 1.31 1.06; B -0.12 0.75 2.31; B -2.47 0.16 0.29; Ta 2.19 -0.30 -1.40; B 0.97 1.96 -1.58; Ta 0.56 -2.66 0.14; B 0.39 0.75 -2.64; B 2.45 -1.24 0.73; Ta -0.79 -1.37 -2.41; Ta -1.36 -1.24 2.25; Ta -1.87 1.75 -1.40; B 2.86 0.42 0.67; B -0.34 2.43 1.83; B -2.77 -0.29 -1.36; B 2.37 1.58 1.87; Ta 1.90 -0.60 2.85; Ta -2.85 -2.11 -0.16; B 1.33 2.89 1.57"}, "host_atoms_displaced_over_1_Å_at_the_start": {"B": 3}, "rise_in_the_cell's_pressure_on_insertion_GPa": 3.71, "estimated_change_at_a_relaxed_volume_eV": {"solution_energy": -0.19, "barrier": -0.26}, "at_the_top": {"neighbours": {"B": {"count": 6, "shortest_Å": 2.18, "mean_Å": 2.35}, "Ta": {"count": 5, "shortest_Å": 2.63, "mean_Å": 2.96}}, "charge_e": 0.55, "volume_Å³": 15.7, "moment_μB": 0.0, "atoms_near": "B -0.29 -1.98 0.86; B 0.29 -0.91 1.99; B 1.80 0.91 -1.12; B 1.12 -0.32 -2.15; B 0.28 1.29 2.08; B -1.97 -1.26 -0.93; Ta -1.77 1.22 -1.51; Ta 0.70 2.64 0.17; Ta -0.05 -2.42 -1.74; B 1.24 0.05 2.85; B -0.44 -0.26 -3.10; Ta 2.74 -1.35 -0.79; Ta -1.71 2.22 1.76; B 1.92 1.71 2.16; B -1.95 -0.97 -2.64; B -1.51 3.23 -0.20; Ta 0.51 1.88 -3.01"}, "moving_most_across_the_top": "B, 2.2 Å from the guest", "at_the_end": {"neighbours": {"B": {"count": 3, "shortest_Å": 2.21, "mean_Å": 2.33}, "Ta": {"count": 6, "shortest_Å": 2.7, "mean_Å": 2.95}}, "charge_e": 0.25, "volume_Å³": 17.1, "moment_μB": 0.0}, "jump_Å": 2.14, "neighbours_left_behind": 5, "other_atoms_that_moved_over_1_Å": ["B 2.8", "B 2.3"], "band": [[0.0, 0.0], [0.4, 0.57], [0.9, 1.53], [1.2, 2.34], [1.4, 2.5], [1.4, 2.54], [1.4, 2.12], [1.3, 1.08], [1.5, 0.88], [1.9, 0.31], [2.1, -0.24]], "other_bands'_tops_eV": ["2.65", "2.93 (unfinished)", "3.29 (unfinished)", "5.50 (unfinished)"], "moved_with_spin": false, "rise_in_the_cell's_pressure_from_start_to_top_GPa": 1.92}}, {"cell": 1, "doubts": ["Some of these results are doubtful; see the notes after them."], "barrier_eV": {"PBEsol": 1.89, "RPBE": 1.74}, "end_over_start_eV": {"PBEsol": 1.88, "RPBE": 1.68}, "log10_of_the_hop's_rate_per_s": {"100 °C": {"r²SCAN": -9.9, "PBEsol": -12.6, "RPBE": -10.7, "spread": 2.7}, "400 °C": {"r²SCAN": 0.5, "PBEsol": -1.0, "RPBE": 0.1, "spread": 1.5}}, "in_r²SCAN": {"start's_distance_from_the_void_Å": 1.0, "at_the_start": {"neighbours": {"B": {"count": 6, "shortest_Å": 2.31, "mean_Å": 2.45}, "Ta": {"count": 7, "shortest_Å": 2.65, "mean_Å": 3.12}}, "charge_e": 0.67, "volume_Å³": 14.8, "moment_μB": 0.0, "atoms_near": "B 1.23 -0.92 -1.73; B -2.16 -0.77 -0.34; B -0.97 -2.14 -0.32; B 1.27 -0.12 2.14; B 0.10 2.53 0.32; Ta 2.63 0.30 0.14; B 0.69 2.23 -1.27; Ta -1.75 1.73 -1.06; B 0.52 -2.45 -1.26; B -2.55 0.25 1.16; B -0.17 -0.87 2.81; Ta 0.94 -2.62 1.18; B -0.01 0.85 2.92; B 1.80 2.48 -0.05; Ta -1.07 -1.31 -2.59; B -1.61 0.16 2.66; Ta -2.25 -1.95 1.70; Ta -1.55 2.37 1.94; B 2.63 -0.16 -2.27; Ta 1.34 2.39 2.23"}, "host_atoms_displaced_over_1_Å_at_the_start": {"B": 3}, "rise_in_the_cell's_pressure_on_insertion_GPa": 3.2, "estimated_change_at_a_relaxed_volume_eV": {"solution_energy": -0.14, "barrier": -0.19}, "at_the_top": {"neighbours": {"B": {"count": 5, "shortest_Å": 2.13, "mean_Å": 2.41}, "Ta": {"count": 6, "shortest_Å": 2.57, "mean_Å": 2.85}}, "charge_e": 0.2, "volume_Å³": 15.9, "moment_μB": 0.0, "atoms_near": "B 0.01 2.04 -0.60; B -1.98 -0.34 0.85; B -0.80 -1.53 -1.67; Ta 2.52 -0.45 0.21; Ta 0.07 -0.93 2.45; Ta -2.05 0.56 -1.54; B 1.81 1.61 -1.12; B -1.79 -1.95 -0.35; Ta 0.71 0.23 -2.79; Ta 1.59 2.11 1.18; B 0.62 -2.11 -2.26; B 1.60 -2.44 1.29; B -2.10 -1.99 1.35; B -3.05 0.97 0.74; B 2.25 0.32 2.48; B 2.30 -1.40 -2.20; Ta -0.33 -3.46 0.48; B 0.37 1.54 3.21; B -0.08 3.59 -0.02"}, "moving_most_across_the_top": "B, 2.1 Å from the guest", "at_the_end": {"neighbours": {"B": {"count": 4, "shortest_Å": 2.2, "mean_Å": 2.39}, "Ta": {"count": 5, "shortest_Å": 2.54, "mean_Å": 2.69}}, "charge_e": 0.07, "volume_Å³": 16.6, "moment_μB": 0.0}, "jump_Å": 2.31, "neighbours_left_behind": 8, "other_atoms_that_moved_over_1_Å": ["B 1.7", "B 1.7"], "band": [[0.0, 0.0], [0.3, 0.9], [0.1, 1.42], [0.7, 0.94], [1.4, 0.7], [1.8, 1.17], [2.2, 1.85], [2.0, 1.14], [1.8, 0.11], [2.0, 0.9], [2.3, 1.5]], "band's_warnings": ["neb_end_point"], "other_bands'_tops_eV": ["1.85", "1.97", "1.97"], "moved_with_spin": false, "rise_in_the_cell's_pressure_from_start_to_top_GPa": 1.66}, "notes_on_the_results": {"doubts": ["The motion across the top is chiefly that of other atoms, so the barrier of the hopping atom's own step may differ."]}}, {"cell": 2, "solution_energy_eV": {"r²SCAN": 3.54, "PBEsol": 3.28, "RPBE": 3.35}, "barrier_eV": {"r²SCAN": 2.97, "PBEsol": 3.19, "RPBE": 2.78}, "top_over_the_element_eV": {"r²SCAN": 6.51, "PBEsol": 6.47, "RPBE": 6.14}, "end_over_start_eV": {"r²SCAN": 2.65, "PBEsol": 2.92, "RPBE": 2.47}, "log10_of_the_hop's_rate_per_s": {"100 °C": {"r²SCAN": -27.2, "PBEsol": -30.2, "RPBE": -24.7, "spread": 5.5}, "400 °C": {"r²SCAN": -9.1, "PBEsol": -10.8, "RPBE": -7.7, "spread": 3.1}}, "in_r²SCAN": {"start's_distance_from_the_void_Å": 1.0, "at_the_start": {"neighbours": {"B": {"count": 3, "shortest_Å": 2.36, "mean_Å": 2.4}, "Ta": {"count": 8, "shortest_Å": 2.65, "mean_Å": 3.06}}, "charge_e": 0.2, "volume_Å³": 17.8, "moment_μB": 0.0}, "host_atoms_displaced_over_1_Å_at_the_start": {"B": 4}, "rise_in_the_cell's_pressure_on_insertion_GPa": 5.22, "estimated_change_at_a_relaxed_volume_eV": {"solution_energy": -0.42, "barrier": -0.46}, "at_the_top": {"neighbours": {"B": {"count": 2, "shortest_Å": 2.23, "mean_Å": 2.4}, "Ta": {"count": 6, "shortest_Å": 2.59, "mean_Å": 2.87}}, "charge_e": -0.14, "volume_Å³": 19.6, "moment_μB": 0.0, "atoms_near": "B 0.13 2.19 0.38; B 1.36 -0.94 1.97; Ta 1.68 -1.90 -0.52; Ta -2.29 1.13 0.48; B 1.61 0.71 2.02; Ta -1.65 -1.03 -1.98; B 0.44 -2.46 1.54; Ta -0.35 1.01 2.83; Ta 2.24 1.85 -1.02; Ta -1.14 2.26 -1.89; B -0.45 0.38 -3.13; B 0.97 1.12 -2.85; B -1.26 3.16 0.32; B 2.49 0.14 -2.51"}, "moving_most_across_the_top": "B, 2.7 Å from the guest", "at_the_end": {"neighbours": {"B": {"count": 2, "shortest_Å": 2.19, "mean_Å": 2.27}, "Ta": {"count": 6, "shortest_Å": 2.59, "mean_Å": 2.86}}, "charge_e": -0.17, "volume_Å³": 19.6, "moment_μB": 0.0}, "jump_Å": 2.3, "neighbours_left_behind": 7, "other_atoms_that_moved_over_1_Å": ["B 3.3", "B 1.9"], "band": [[0.0, 0.0], [0.0, 1.37], [0.0, 0.23], [0.1, 0.56], [0.2, 2.37], [0.5, 2.88], [0.4, 1.85], [0.5, 1.36], [1.4, 1.84], [2.2, 3.21], [2.3, 2.71]], "other_bands'_tops_eV": ["4.31"], "proposed_paths_that_gave_no_band": 1, "moved_with_spin": false, "rise_in_the_cell's_pressure_from_start_to_top_GPa": 2.36}}, {"cell": 2, "doubts": ["Some of these results are doubtful; see the notes after them."], "solution_energy_eV": {"PBEsol": 2.14, "RPBE": 2.31}, "barrier_eV": {"r²SCAN": 2.48, "PBEsol": 2.47, "RPBE": 2.29}, "top_over_the_element_eV": {"PBEsol": 4.61, "RPBE": 4.6}, "end_over_start_eV": {"r²SCAN": 1.61, "PBEsol": 1.61, "RPBE": 1.34}, "log10_of_the_hop's_rate_per_s": {"100 °C": {"r²SCAN": -20.6, "PBEsol": -20.4, "RPBE": -18.0, "spread": 2.6}, "400 °C": {"r²SCAN": -5.4, "PBEsol": -5.3, "RPBE": -4.0, "spread": 1.4}}, "in_r²SCAN": {"start's_distance_from_the_void_Å": 0.7, "at_the_start": {"neighbours": {"B": {"count": 3, "shortest_Å": 2.22, "mean_Å": 2.29}, "Ta": {"count": 6, "shortest_Å": 2.71, "mean_Å": 2.96}}, "charge_e": 0.31, "volume_Å³": 17.4, "moment_μB": 0.0}, "host_atoms_displaced_over_1_Å_at_the_start": {"B": 8, "Ta": 3}, "rise_in_the_cell's_pressure_on_insertion_GPa": 4.9, "estimated_change_at_a_relaxed_volume_eV": {"solution_energy": -0.37, "barrier": -0.23}, "at_the_top": {"neighbours": {"B": {"count": 2, "shortest_Å": 2.12, "mean_Å": 2.17}, "Ta": {"count": 7, "shortest_Å": 2.55, "mean_Å": 3.06}}, "charge_e": 0.32, "volume_Å³": 17.7, "moment_μB": 0.0, "atoms_near": "B -1.41 -1.51 0.47; B -1.23 1.82 0.37; Ta 0.83 2.20 -0.98; Ta 0.94 -2.12 1.22; B 1.92 -1.67 -1.02; Ta 1.02 -0.26 -2.66; B -0.59 1.52 -2.49; Ta -3.10 0.26 0.39; B 0.76 -0.57 2.99; B 2.87 -1.26 0.27; Ta 0.00 -2.66 -1.73; B 2.76 1.19 -1.23; B -2.21 -2.32 -0.83; B -1.10 -3.13 0.42; Ta 0.71 1.93 2.85; Ta -1.79 -1.21 2.78"}, "moving_most_across_the_top": "the guest", "at_the_end": {"neighbours": {"B": {"count": 2, "shortest_Å": 2.49, "mean_Å": 2.51}, "Ta": {"count": 7, "shortest_Å": 2.66, "mean_Å": 2.91}}, "charge_e": 0.07, "volume_Å³": 18.5, "moment_μB": 0.0}, "jump_Å": 2.17, "neighbours_left_behind": 5, "other_atoms_that_moved_over_1_Å": ["B 2.0", "B 1.5", "B 1.2", "Ta 1.1"], "band": [[0.0, 0.0], [0.1, 1.21], [0.1, 1.68], [1.1, 2.47], [1.6, 2.34], [2.1, 2.38], [2.2, 1.72]], "other_bands'_tops_eV": ["4.57"], "proposed_paths_that_gave_no_band": 1, "moved_with_spin": false, "rise_in_the_cell's_pressure_from_start_to_top_GPa": 1.39}, "notes_on_the_results": {"doubts": ["The guest was still finding lower places when its search ended, so fewer ways out of the last were tried."]}}, {"cell": 3, "took_the_site_of_a_host_atom": "Ta", "solution_energy_eV": {"r²SCAN": 3.06, "PBEsol": 2.63, "RPBE": 2.83}, "barrier_eV": {"r²SCAN": 2.64, "PBEsol": 2.9, "RPBE": 2.51}, "top_over_the_element_eV": {"r²SCAN": 5.7, "PBEsol": 5.53, "RPBE": 5.34}, "end_over_start_eV": {"r²SCAN": 2.55, "PBEsol": 2.82, "RPBE": 2.42}, "log10_of_the_hop's_rate_per_s": {"100 °C": {"r²SCAN": -22.8, "PBEsol": -26.3, "RPBE": -21.0, "spread": 5.3}, "400 °C": {"r²SCAN": -6.6, "PBEsol": -8.6, "RPBE": -5.6, "spread": 3.0}}, "in_r²SCAN": {"start's_distance_from_the_void_Å": 2.1, "at_the_start": {"neighbours": {"B": {"count": 3, "shortest_Å": 2.35, "mean_Å": 2.41}, "Ta": {"count": 6, "shortest_Å": 2.74, "mean_Å": 3.13}}, "charge_e": 0.54, "volume_Å³": 18.1, "moment_μB": 0.0}, "host_atoms_displaced_over_1_Å_at_the_start": {"B": 2, "Ta": 1}, "rise_in_the_cell's_pressure_on_insertion_GPa": 4.21, "estimated_change_at_a_relaxed_volume_eV": {"solution_energy": -0.26, "barrier": -0.51}, "at_the_top": {"neighbours": {"B": {"count": 5, "shortest_Å": 2.18, "mean_Å": 2.49}, "Ta": {"count": 5, "shortest_Å": 2.73, "mean_Å": 2.82}}, "charge_e": 0.26, "volume_Å³": 17.6, "moment_μB": 0.0, "atoms_near": "B -2.12 -0.18 0.48; B -1.78 -1.60 -0.56; B 1.29 0.26 2.22; B 1.94 -0.53 -1.64; B 2.17 1.15 -1.00; Ta 2.44 -1.04 0.67; Ta -1.08 1.17 2.25; Ta 0.46 -2.52 -1.14; Ta -1.14 2.00 -1.70; B 0.62 -0.81 -2.74; Ta 1.36 2.46 0.85; B 1.06 2.41 -1.35; B -2.56 1.68 0.20; B -1.34 -3.07 0.34; B 3.29 1.26 0.30"}, "moving_most_across_the_top": "B, 5.2 Å from the guest", "at_the_end": {"neighbours": {"B": {"count": 4, "shortest_Å": 2.19, "mean_Å": 2.44}, "Ta": {"count": 5, "shortest_Å": 2.75, "mean_Å": 2.84}}, "charge_e": 0.34, "volume_Å³": 17.2, "moment_μB": 0.0}, "jump_Å": 3.17, "neighbours_left_behind": 7, "other_atoms_that_moved_over_1_Å": ["Ta 2.2", "B 1.3"], "band": [[0.0, 0.0], [0.0, 0.51], [0.1, 0.76], [0.2, 0.96], [0.4, 1.46], [1.0, 1.86], [2.1, 2.67], [2.5, 2.63], [2.7, 2.75], [2.9, 2.79], [3.2, 2.66]], "other_bands'_tops_eV": ["3.27 (unfinished)"], "moved_with_spin": false, "rise_in_the_cell's_pressure_from_start_to_top_GPa": 3.01}}, {"cell": 3, "took_the_site_of_a_host_atom": "B", "solution_energy_eV": {"r²SCAN": 2.55, "PBEsol": 2.13, "RPBE": 2.41}, "barrier_eV": {"PBEsol": 3.81, "RPBE": 3.54}, "top_over_the_element_eV": {"PBEsol": 5.94, "RPBE": 5.96}, "end_over_start_eV": {"PBEsol": 2.79, "RPBE": 2.67}, "log10_of_the_hop's_rate_per_s": {"100 °C": {"r²SCAN": -37.7, "PBEsol": -38.6, "RPBE": -35.0, "spread": 3.6}, "400 °C": {"r²SCAN": -14.9, "PBEsol": -15.4, "RPBE": -13.4, "spread": 2.0}}, "in_r²SCAN": {"start's_distance_from_the_void_Å": 2.0, "at_the_start": {"neighbours": {"B": {"count": 3, "shortest_Å": 2.37, "mean_Å": 2.43}, "Ta": {"count": 7, "shortest_Å": 2.79, "mean_Å": 2.91}}, "charge_e": 0.05, "volume_Å³": 17.9, "moment_μB": 0.0, "atoms_near": "B -1.71 -1.34 0.92; B 2.11 -0.68 -0.98; B -1.17 0.83 -2.03; Ta -0.44 2.66 -0.73; Ta 2.38 -0.52 1.42; Ta 0.73 -2.63 -0.75; Ta 0.09 1.79 2.18; Ta -2.83 0.37 -0.30; B 2.80 0.70 -0.46; Ta 1.55 1.13 -2.31; B -1.97 2.07 1.07; B -2.01 -0.67 -2.30; B -1.04 -2.97 0.87; Ta 0.04 -1.96 2.61; B 1.03 0.01 3.23; B 2.94 -2.02 -0.44"}, "host_atoms_displaced_over_1_Å_at_the_start": {"B": 4}, "rise_in_the_cell's_pressure_on_insertion_GPa": 4.23, "estimated_change_at_a_relaxed_volume_eV": {"solution_energy": -0.27, "barrier": -0.26}, "at_the_top": {"neighbours": {"B": {"count": 3, "shortest_Å": 2.15, "mean_Å": 2.34}, "Ta": {"count": 6, "shortest_Å": 2.51, "mean_Å": 2.88}}, "charge_e": 0.4, "volume_Å³": 15.8, "moment_μB": 0.0, "atoms_near": "B 1.02 0.65 -1.78; B 0.11 -2.27 0.19; Ta -1.64 -1.08 1.57; Ta 1.14 1.90 1.31; B -0.40 0.38 -2.54; Ta 0.78 -1.58 -2.12; B 1.82 -2.08 -0.20; B -1.54 -0.89 -2.23; B -2.12 -1.81 -0.91; Ta 2.94 -0.06 -0.56; B -0.56 0.78 2.85; B -0.35 2.98 -0.31; B 2.48 -0.22 1.71; B -1.80 2.19 -1.05; Ta -3.03 0.26 -0.62; Ta -1.90 2.32 1.41; B 2.16 1.85 -1.71; B 1.38 3.04 -0.65; B 2.99 -1.75 0.96"}, "moving_most_across_the_top": "B, 2.6 Å from the guest", "at_the_end": {"neighbours": {"B": {"count": 6, "shortest_Å": 2.11, "mean_Å": 2.4}, "Ta": {"count": 7, "shortest_Å": 2.56, "mean_Å": 2.9}}, "charge_e": 0.44, "volume_Å³": 14.1, "moment_μB": 0.0}, "jump_Å": 3.49, "neighbours_left_behind": 8, "other_atoms_that_moved_over_1_Å": ["B 1.8", "B 1.7", "B 1.6"], "band": [[0.0, 0.0], [0.2, 0.36], [0.4, 1.87], [0.4, 2.36], [0.4, 1.57], [0.9, 1.78], [1.4, 2.13], [2.2, 3.28], [2.5, 3.79], [3.2, 3.56], [3.5, 2.9]], "other_bands'_tops_eV": ["3.79"], "proposed_paths_that_gave_no_band": 1, "moved_with_spin": false, "rise_in_the_cell's_pressure_from_start_to_top_GPa": 1.68}}], "run_times": ["a search for paths on the learned potential PET-MAD-S 1.6 (121 atoms): 5,323 s on 16 vCPUs (AMD EPYC).", "r²SCAN relaxations and elastic bands in our DFT code, for a guest in a void, 19 runs (121 atoms): 16 to 88 s each on one H100.", "searches for saddles and their ends with a learned potential, and not DFT, 10 runs (121 atoms): 6 to 137 s each on one shared H100.", "searches for lower electronic states, and single points in r²SCAN, PBEsol and RPBE, in our DFT code, 6 runs (121 atoms): 71 to 80 s each on one H100.", "a search for paths on the learned potential PET-MAD-S 1.6, 4 runs (121 atoms): 1,953 to 3,116 s each on 4 vCPUs (AMD EPYC).", "r²SCAN relaxation of an element's crystal in our DFT code (2 atoms): 33 s on 8 vCPUs (AMD EPYC).", "PBEsol relaxation of an element's crystal in our DFT code (2 atoms): 26 s on 8 vCPUs (AMD EPYC).", "RPBE relaxation of an element's crystal in our DFT code (2 atoms): 28 s on 8 vCPUs (AMD EPYC).", "searches for lower electronic states, and single points in r²SCAN, PBEsol and RPBE, in our DFT code, 3 runs (120 atoms): 27 to 29 s each on one H200."]}